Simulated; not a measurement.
{"defect": "a vacancy of O", "place": "6.5 Å from the electrode's outer plane at interface 2, in the amorphous SiO₂", "stack": "amorphous HfO₂ and amorphous SiO₂ between TiN(001) electrodes with 1.7 more O per nm²", "series": ["A vacancy of O, in a stack of amorphous HfO₂ and amorphous SiO₂ between TiN(001) electrodes with 1.7 more O per nm², by its depth"], "model": "The clean cell has 311 atoms and an area of 116 Å², with sides of 10.8 and 10.8 Å. It repeats the electrode and the oxide with no vacuum, so it's a shorted capacitor with two interfaces, whose outer planes of metal are 23.0 Å apart. The amorphous HfO₂ lies at interface 1 and reaches 12.2 Å from it, and the amorphous SiO₂ at interface 2. The electrode is 5 atomic planes of rock-salt TiN(001). It has r²SCAN's lattice. The oxide has 2 O atoms beyond its formula for each interface. So thin a glass lies partly in layers along the electrodes. The clean stack has fields of its own, which a charged defect feels: its bands fall towards the boundary between the oxides from both sides, by about 1.2 eV through the SiO₂. The learned potential PET-MAD melted the oxide and cooled it over 19 ps to its bulk's density, with springs that kept the electrode whole, the silica fully bonded and the layers from mixing. r²SCAN took the lowest of 3 such stacks, tried 56 local disturbances on it (none of the last round lowered it by over 0.06 eV), and relaxed its atoms and period. It is one model, and a real interface has many structures. A barrier comes from a straight line through the oxide's inner potentials, extended towards the metal, though in a glass they can bend. ", "method": "Plane-wave PAW DFT, with waves that fade out about a cutoff of 510 eV and end at 561, a shifted 2×2×1 k-mesh and 0.2 eV of Gaussian smearing, extrapolated to none. The meta-GGA r²SCAN and the screened hybrid HSE06 each relaxed all the atoms, and the meta-GGA LAK is a single point on r²SCAN's structures. Each functional's last run had a search for lower electronic states, and a free spin unless a note says otherwise. A hybrid gives the oxide the widest gap of these, and is the least suited to the metal. The learned potential PET-MAD relaxed 15 starts at this site. r²SCAN relaxed 4 of the resulting forms and the unrelaxed site, and then the lowest with its ions moved as for a higher and a lower charge. HSE06 began from r²SCAN's lowest, from any near rival of another charge, from the unrelaxed site, and with those moves if a level lay near the Fermi level. Before r²SCAN's lowest form was chosen, another learned potential relaxed 64 distortions of the best so far, which gave no new form to try. The lattice is the clean stack's. Every formation energy includes r²SCAN's step to a 4×4×1 mesh, which is −0.01 eV. The oxide's band edges are its bulk's in the same functional, lined up by the potential at its inner atoms. A glass's lie in the tails of its bands. The cell is neutral, so any charge on the defect comes from the electrodes, whose Fermi level sets it. Every value is for this cell's 8.6 × 10¹³ defects per cm², with no correction to a lone defect. Inside the oxide that density favours smaller charges, lowers a positive defect's levels and raises a negative one's. No value has vibrations or temperature.", "known_errors": "Against 10 measured barriers for electrons, in stacks with stoichiometric interfaces, HSE06 was 1.34 eV off on average (42% of their size), mostly too low. That failed our check, as it did no better between like cases than predicting no change. Against 8 measured barriers for electrons, in stacks with oxidised interfaces, HSE06 was 0.80 eV off on average (25% of their size), mostly too low. That failed our check, as it did no better between like cases than predicting no change. A defect's shift of the barrier had the measured sign in 9 of 9 cases in HSE06, as a median over sites, though 7 of those medians were under 0.1 eV. No formation energy or size of a shift was checked. Where this model's barriers differ from a real gate's, a defect inside the oxide can take another charge there, and its energy differs by about its charge times that. In r²SCAN, doubling the cell's area (at one k-point) lowered the formation energies of charged defects inside the oxide by 0.07 to 0.21 eV in HfO₂ (four cases, averaging 3.5% of their mean size) and by 0.4 to 0.5 eV in SiO₂ (three, 23%). It moved two in amorphous Al₂O₃ by −0.1 and +0.7 eV, the second of which had rebuilt the small cell's glass, and two at an interface by up to 0.06 eV. A harder search, from other random starts, agreed within 0.02 eV in 22 of 23 sampled cases, and lowered one O vacancy in a glass by 1.4 eV (23%). Both used only PET-MAD. Further starts from another learned potential lowered 5 of 50 cases by over 0.1 eV, by a median of 0.4 eV (19%) and up to 4.8, and the method says whether this case had those. No search annealed, so a lower form can still be missed, above all in a glass.", "notes": ["In r²SCAN the bonding also changed over 5 Å from the defect (Hf136–O194), which is particular to this model, and the bands' shifts include that dipole.", "In LAK the program warned that some Bader basins are unstable, as they can be in a metal, so those atoms' charges are less sure."], "conventions": "A formation energy exchanges atoms with O₂ molecules. Edges and peaks count from the Fermi level, and the near atoms' places from the defect, with z rising through the oxide from interface 1 to 2. The barrier runs from the Fermi level to the oxide's conduction edge, and HSE06's is for its own relaxed stack. The bands' shift fades towards a far electrode because the two are shorted. A peak is one in the density of Kohn–Sham states on the oxide's atoms near the defect, between −5 and +2.8 eV, and isn't a charge transition level. An orbital of both spins that lay wholly on those atoms would count as two states. The defect's charge state counts from the clean site, and is inferred from the count of electrons, the spin and the electrode's gain of Bader electrons, where those agree. Other charge states are given if they were found within 0.7 eV in r²SCAN, or 0.35 in HSE06. The electrode's gain is a tenth to four fifths of the charge, since the oxide's polarisation offsets part of it, and its outer layer can take part. The energy of moving this site's O atom elsewhere is the vacancy's formation energy plus that of the O in its new place, in a separate cell with r²SCAN's structure, so the two don't interact. A negative scavenging energy means that the electrode's interior would take it. An O that is added at the interface often takes another's site and pushes that one along it or into the oxide, so its energy depends on this model's structure.", "the_site_in_the_clean_stack_in_r²SCAN": [{"atom": "O262", "bonds_angstrom": ["Si 1.58", "Si 1.63"], "bader_charge": -1.67}], "formation_energy_eV": {"HSE06": 5.31, "LAK": 5.06, "r²SCAN": 5.42}, "inferred_charge_state": {"HSE06": "0", "LAK": "0", "r²SCAN": "0"}, "scavenging_energies_eV": {"between the electrode's inner atoms": {"HSE06": 6.95, "LAK": 6.8, "r²SCAN": 6.95}, "in a vacancy of N that the electrode already has": {"HSE06": 1.33, "LAK": 0.58, "r²SCAN": 0.84}}, "moving_its_O_to_the_nearer_interface_eV": {"HSE06": 2.92, "LAK": 2.3, "r²SCAN": 2.87}, "electron_barrier_of_the_clean_interface_eV": {"HSE06": 2.99, "LAK": 2.54, "r²SCAN": 2.8}, "agreement_of_the_functionals": {"formation_energy": "the same sign in all, with a spread of 0.36 eV, or 7% of its mean size"}, "relaxed_structure": {"HSE06": {"bonds_angstrom": {"Si252": {"O301": 1.64, "O246": 1.66, "O297": 1.66, "Si289": 2.42}, "Si289": {"O311": 1.63, "O255": 1.63, "O238": 1.64, "Si252": 2.42}}, "distances_across_the_vacancy_angstrom": {"Si252–Si289": {"now": 2.42, "clean": 3.02}}, "new_bonds_between_host_atoms_angstrom": {"Si252–Si289": 2.42}, "largest_move_of_a_host_atom_angstrom": {"within 5 Å": 0.44, "beyond": 0.2}, "near_atoms_angstrom": {"Si252": [-0.81, 0.43, -0.77], "Si289": [-0.06, 0.11, 1.5], "O297": [-0.45, -0.51, -2.1], "O301": [-0.41, 1.95, -1.24], "O238": [0.68, -1.28, 1.98], "O255": [0.71, 1.5, 1.84], "O246": [-2.47, 0.33, -0.74], "O311": [-1.53, 0.25, 2.17], "O277": [2.44, -1.71, -0.18], "O265": [-1.99, -2.32, 0.83], "O302": [3.41, 0.67, -0.55], "Si259": [-1.29, -1.69, -2.83], "Si249": [3.48, -0.62, 0.45], "Si298": [-0.61, 3.52, -0.86], "O264": [-1.45, -2.89, -1.78], "O286": [3.16, -0.2, 1.94], "Si293": [-2.5, -3.0, -0.55]}}, "r²SCAN": {"bonds_angstrom": {"Si252": {"O301": 1.64, "O246": 1.66, "O297": 1.67, "Si289": 2.41}, "Si289": {"O311": 1.63, "O255": 1.63, "O238": 1.64, "Si252": 2.41}}, "distances_across_the_vacancy_angstrom": {"Si252–Si289": {"now": 2.41, "clean": 3.01}}, "new_bonds_between_host_atoms_angstrom": {"Si252–Si289": 2.41}, "broken_bonds_angstrom": {"Hf136–O194": 2.9}, "largest_move_of_a_host_atom_angstrom": {"within 5 Å": 0.44, "beyond": 0.29}}}, "electrons": {"HSE06": {"oxide_edges_nearest_the_defect_in_the_clean_stack_eV": {"valence": -5.07, "conduction": 2.4}, "those_edges_as_the_layer_of_defects_shifts_them_eV": {"valence": -5.03, "conduction": 2.44}, "peaks_that_it_adds_in_that_gap": [{"eV": -4.23, "state": "filled", "states_on_the_near_atoms": 1.4, "mostly_on": ["Si252", "Si289", "O301"]}], "bader_electrons_gained_by_the_electrode": -0.01, "bader_charges": {"Si252": 2.28, "Si289": 2.76}, "their_changes_from_the_clean_stack": {"Si252": -1.05, "Si289": -0.58}, "spin_on_the_near_atoms_muB": 0.0, "shift_of_the_oxide's_bands_eV_by_distance_from_that_interface": {"5 Å": 0.01, "10 Å": 0.03, "13 Å": 0.01, "16 Å": 0.0, "19 Å": -0.02}}, "LAK": {"oxide_edges_nearest_the_defect_in_the_clean_stack_eV": {"valence": -4.3, "conduction": 1.92}, "those_edges_as_the_layer_of_defects_shifts_them_eV": {"valence": -4.24, "conduction": 1.98}, "peaks_that_it_adds_in_that_gap": [{"eV": -3.76, "state": "filled", "states_on_the_near_atoms": 0.9, "mostly_on": ["Si252", "Si289", "O301", "O297"]}], "bader_electrons_gained_by_the_electrode": 0.0, "bader_charges": {"Si252": 2.26, "Si289": 2.83}, "their_changes_from_the_clean_stack": {"Si252": -1.12, "Si289": -0.55}, "spin_on_the_near_atoms_muB": 0.0, "shift_of_the_oxide's_bands_eV_by_distance_from_that_interface": {"5 Å": 0.02, "10 Å": 0.07, "13 Å": 0.04, "16 Å": 0.01, "19 Å": -0.02}}, "r²SCAN": {"oxide_edges_nearest_the_defect_in_the_clean_stack_eV": {"valence": -4.17, "conduction": 2.19}, "those_edges_as_the_layer_of_defects_shifts_them_eV": {"valence": -4.1, "conduction": 2.26}, "peaks_that_it_adds_in_that_gap": [{"eV": -3.57, "state": "filled", "states_on_the_near_atoms": 0.9, "mostly_on": ["Si252", "Si289", "O301", "O297"]}], "bader_electrons_gained_by_the_electrode": -0.01, "bader_charges": {"Si252": 2.27, "Si289": 2.78}, "their_changes_from_the_clean_stack": {"Si252": -1.08, "Si289": -0.58}, "spin_on_the_near_atoms_muB": 0.0, "shift_of_the_oxide's_bands_eV_by_distance_from_that_interface": {"5 Å": 0.02, "10 Å": 0.07, "13 Å": 0.05, "16 Å": 0.02, "19 Å": -0.02}}}, "run_times": ["search of the defect's forms with the learned potential PET-MAD, 5 runs (310 to 312 atoms): 145 to 648 s each on 16 vCPUs (AMD EPYC, Intel Xeon).", "relaxation with r²SCAN, 17 runs (310 to 312 atoms): 142 to 728 s each on 16 vCPUs (AMD EPYC, Intel Xeon).", "single point with r²SCAN, 12 runs (310 to 312 atoms): 336 to 2,212 s each on 32 vCPUs (AMD EPYC, Intel Xeon).", "relaxation with r²SCAN, 7 runs (310 atoms): 506 to 1,132 s each on 32 vCPUs (AMD EPYC, Intel Xeon).", "relaxations with a learned potential, and not DFT, 5 runs (310 to 312 atoms): 9 to 16 s each on one shared H100.", "single point with HSE06, 2 runs (311 atoms): 339 to 355 s each on one H100.", "relaxation with HSE06 (311 atoms): 56 s on one H100.", "single point with HSE06, 5 runs (310 to 312 atoms): 262 to 483 s each on one H200.", "relaxation with HSE06, 2 runs (310 atoms): 64 to 75 s each on one H200.", "single point with LAK, 6 runs (310 to 312 atoms): 738 to 1,534 s each on 32 vCPUs (AMD EPYC).", "survey of an interstitial's places with the learned potential PET-MAD, 2 runs (312 atoms): 137 to 144 s each on 16 vCPUs (AMD EPYC).", "single point with PBEsol, 5 runs (310 to 312 atoms): 500 to 1,043 s each on 32 vCPUs (AMD EPYC)."]}